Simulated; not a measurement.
{"formula": "V5WRu4", "space_group": "P4/mmm", "property": "optical response and colour of a metal", "method": {"name": "r²SCAN", "program": "dft", "known_error": "In our tests on 21 metals, its reflectance near 633 nm missed the measured one by 4 percentage points in the median, but by 19 to 28 in copper, TiN and AuAl₂, and in an earlier test by 38 in VN."}, "notes": ["The spectrum is that of independent particles, without local fields or spin–orbit coupling. The free electrons' damping isn't calculated, but taken as 0.1 eV. The transitions between bands are smeared by 0.1 eV, and their lifetimes, which would smooth peaks and dips, are left out.", "A reflectance is a flat surface's at normal incidence, and the colour is that of its mirror reflection in daylight. They and ε are means over polarisations. The film is free-standing and has that mean ε, and the sunlight is AM1.5G. The sphere is far smaller than the wavelength, and a value for a range is a mean over photon energy. The dip is the lowest clear local minimum from 390 to 750 nm, and its place is only rough.", "These are the figures of the magnetic order that is given, and can change much with that order. The plasma energy and colour can be far off if the moments are false.", "The lowest plasmon is taken as the first energy at which ε₁ rises through zero with an ε₂ under 2, or under 5 if that zero is sharp. The strongest peak of energy loss can lie far higher. Over 8 eV ε₁ often grazes zero, so the plasmon can be many eV wide, and another zero could have counted. Its energy hasn't been tested against measurement.", "The remaining notes are on the crystal's structure and ground state.", "r²SCAN can give a metal moments that are too large, or that the real one lacks, and can choose the wrong order."], "structure": {"cell": {"a": 3.007, "c": 15.057}, "sites": [["V", "1a", 0, 0, 0], ["V", "2g", 0, 0, 0.1986], ["V", "2g", 0, 0, 0.3991], ["W", "1d", 0.5, 0.5, 0.5], ["Ru", "2h", 0.5, 0.5, 0.0986], ["Ru", "2h", 0.5, 0.5, 0.2976]], "relaxed_in": "r²SCAN", "starting_structure": "a calculated one from the Alexandria database"}, "values": {"unscreened_plasma_energy_of_free_electrons_eV": 4.82, "least_unscreened_plasma_energy_over_polarisations_eV": 4.17, "polarisation_of_plasmon_and_onset": "across c", "lowest_plasmon_eV": 11.27, "interband_onset_eV": null, "reflectance_percent": {"450 nm": 62, "550 nm": 60, "633 nm": 60, "650 nm": 60}, "permittivity_at_633_nm": {"ε1": 5.7, "ε2": 34}, "dip_in_reflectance": {"wavelength_nm": 520, "reflectance_percent": 59}, "interband_ε2": {"0.5 eV": 75, "0.75 eV": 43, "1 eV": 41, "1.25 eV": 42, "1.5 eV": 36, "2 eV": 34, "3 eV": 31, "5 eV": 13}, "colour_CIELAB": {"L*": 82, "a*": 1, "b*": -2, "C*": 2}, "sunlight_absorbed_by_an_opaque_piece_percent": 36, "daylight_through_a_10_nm_film_percent": 12, "width_of_hyperbolic_range_eV": 0.0, "absorption_of_a_small_sphere_in_water_um2_per_um3": {"400 to 700 nm": 7.6, "700 to 1350 nm": 3.6}, "mean_interband_ε2_from_800_to_2500_nm": 44}, "ground_state": {"method": "r²SCAN", "program": "dft", "energy_above_hull_meV_per_atom": 26, "magnetic_order": "ferromagnetic"}, "notes_on_the_results": {"notes": ["The free electrons' plasma energy is 4.82 eV (5.1 across c and 4.2 along c). The plasmon is given for light polarised across c, where the crystal conducts best. That polarisation's ε₁ first rises through zero at 1.42 eV, but with an ε₂ of 37 that is too damped to count as a plasmon. The lowest zero that is sharp, or has little loss, is the plasmon at 11.27 eV.", "For light polarised across c, the ε₂ of the transitions between bands is already over 1 at 0.3 eV, the lowest energy that is looked at, so no onset is given. A clear window, in which it stays under 1 just above the plasmon, is looked for only where the plasmon lies under 5 eV.", "The absorption of a small sphere of it in water has no strong, clear peak between 0.5 and 5 eV, but rises to 33 μm² per μm³ by 5 eV. The sphere's plasmon needs ε₁ near −3.5 and a small ε₂.", "From 1.01 eV to 1.42 eV, ε₁ is negative for one polarisation and positive for another. But to count as hyperbolic it has to be larger in size than ε₂ in both, and no such range is 0.05 eV wide. Within that stretch it comes nearest at 1.04 eV, where ε is −2.5 + 46i across c and 2.6 + 39i along c."]}, "run_times": {"this_property": ["r²SCAN single point with independent-particle optics (10 atoms, 784 k-points, 170 bands, k·p interpolation between the k-points, spin-polarised): 91 s on 16 vCPUs (AMD EPYC)."]}}